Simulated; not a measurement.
{"formula": "SrCaIr2N2", "space_group": "P-4m2", "property": "relaxed structure and formation energy", "method": {"name": "r²SCAN", "program": "dft", "known_error": "On compounds other than oxides and halides in our tests, it missed measured formation enthalpies by 0.06 eV per atom and volumes by 1.6% on average. Its competing phases and elements may have used any of our builds. Put on one zero, their energies agreed within 0.13 meV per atom in nine of ten, but about one magnetic run in fifty ended in another state."}, "notes": ["A learned potential took the relaxation's first steps, and DFT finished it. No distortion of lower symmetry was looked for, except any that an order of spins or orbitals brings, so the crystal may be unstable against one.", "The values with spin–orbit coupling rest on a further run, with no atom moved. All the others leave it out.", "The hull is built from a list of measured and predicted phases of these elements, in the same method. Most of those were relaxed by a learned potential and then loosely by DFT, which in a few left the potential's cell as it was.", "In our tests the cohesive energies of 22 transition metals missed by 0.4 eV per atom on average, and a compound carries its elements' errors in proportion.", "The states at the Fermi level are averaged over about 0.1 eV.", "The formation energy is relative to fcc Sr (ferromagnetic in r²SCAN, unlike the real metal; the moments lower that metal by about 8 meV per Sr atom), fcc Ca, fcc Ir and N₂ molecules.", "Our list of phases has no other structure of this formula, so none was compared."], "structure": {"cell": {"a": 3.732, "c": 7.56}, "sites": [["Sr", "1a", 0, 0, 0], ["Ca", "1d", 0, 0, 0.5], ["Ir", "2f", 0.5, 0.5, 0.2693], ["N", "2g", 0, 0.5, 0.2675]], "relaxed_in": "r²SCAN", "before_relaxation": {"source": "a calculated one from the Open Quantum Materials Database", "space_group": "P-4m2", "cell": {"a": 3.766, "c": 7.496}, "sites": [["Sr", "1a", 0, 0, 0], ["Ca", "1d", 0, 0, 0.5], ["Ir", "2f", 0.5, 0.5, 0.2705], ["N", "2g", 0, 0.5, 0.2674]]}}, "values": {"formation_energy_eV_per_atom": -0.745, "energy_above_hull_meV_per_atom": 0, "cohesive_energy_eV_per_atom": 5.36, "band_gap_eV": 0.0, "states_at_fermi_level_per_eV_per_atom": 0.26, "unenhanced_sommerfeld_coefficient_mJ_per_K2_per_mol_of_atoms": 0.61, "density_g_per_cm3": 8.52, "volume_Å3_per_atom": 17.55, "magnetic_order": "none", "formation_energy_with_spin_orbit_eV_per_atom": -0.735, "band_gap_with_spin_orbit_eV": 0.0, "states_at_fermi_level_with_spin_orbit_per_eV_per_atom": 0.28, "dimensions_of_bonding": 3, "is_polar": false, "nearest_neighbours_Å": {"Ir–N": 1.87, "Ca–N": 2.56, "Sr–N": 2.75}, "neighbours": {"Sr": "4 N at 2.75 Å and 8 Ir at 3.33 Å", "Ca": "4 N at 2.56 Å and 8 Ir at 3.16 Å [CaN₄ tetrahedron, angles 93 to 118°]", "Ir": "2 N at 1.87 Å (179° apart), 4 Ca at 3.16 Å and 4 Sr at 3.33 Å", "N": "2 Ir at 1.87 Å (179° apart), 2 Ca at 2.56 Å and 2 Sr at 2.75 Å [NIr₂Ca₂Sr₂ octahedron, angles 85 to 93°]"}, "shortest_distances_of_other_pairs_Å": {"Ir–Ir": 3.49, "Sr–Sr": 3.73, "Ca–Ca": 3.73, "Sr–Ca": 3.78}, "lowest_mixture_of_other_formulas": [{"formula": "CaIrN", "space_group": "P4_2/mmc", "share_of_atoms": 0.5, "formation_energy_eV_per_atom": -0.755, "structure_is_from": "OQMD"}, {"formula": "SrIrN", "space_group": "P4_2/mmc", "share_of_atoms": 0.5, "formation_energy_eV_per_atom": -0.721, "structure_is_from": "OQMD"}], "energy_above_that_mixture_meV_per_atom": -6}, "notes_on_the_results": {"notes": ["Through its 4 N, Sr shares edges with 2 Ca, and corners with 4 Sr (Sr–N–Sr 85°) and 4 Ca. Through its 4 N, Ca shares edges with 2 Sr, and corners with 4 Sr and 4 Ca (Ca–N–Ca 93°). That count leaves out Ir.", "The relaxed crystal is itself among the listed phases, one from OQMD.", "No lower state came from starting with parallel spins."]}, "run_times": {"relaxation_and_ground_state": ["The learned potential PET-MAD, first guess at the structure, which DFT may not use (6 atoms): 10 s on 4 vCPUs (AMD EPYC).", "r²SCAN single point, 5 runs (6 atoms): from 8 s (294 k-points, light settings) to 17 s (800 k-points) on 4 vCPUs (AMD EPYC), summing to 54 s.", "r²SCAN relaxation (6 atoms, 384 k-points, 6 steps): 16 s on 4 vCPUs (AMD EPYC).", "r²SCAN single point with band energies (6 atoms, 432 k-points, bands at 205 k-points): 22 s on 4 vCPUs (AMD EPYC).", "r²SCAN single point with density of states (6 atoms, 216 k-points, 1,728-point k-mesh for the density of states): 15 s on 4 vCPUs (AMD EPYC).", "r²SCAN+SOC single point with density of states (6 atoms, 216 k-points, 1,728-point k-mesh for the density of states): 34 s on 16 vCPUs (AMD EPYC).", "Together these used 17 vCPU-minutes."]}}